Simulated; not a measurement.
{"property": "how strain changes a hop's barrier", "host": "wurtzite GaN", "formula": "GaN", "defect": "an interstitial Mo", "symbol": "Mo_i", "method": "Plane-wave PAW DFT, in a supercell of 156 sites with one k-point away from Γ, Gaussian smearing of 0.01 eV and no symmetry, at 0 K and without vibrations, dispersion or spin–orbit coupling. The starts are the lowest form and the highest saddle of the lowest path for long-range travel that a search with elastic bands had found in r²SCAN, without strain and with an older build. r²SCAN relaxed the atoms to 0.005 eV/Å without strain, and to 0.01 at each strain of the series. The saddle, to twice those forces, came from a minimum-mode search that tested its curvature and order once but not its ends, and was mostly followed by relaxations across that mode and our own Newton steps along it. HSE06 and PBEsol each moved the atoms again, without strain. Each method has its own lattice and elastic constants, and its cutoff's middle is 570 eV in r²SCAN, 510 eV in HSE06 and 510 eV in PBEsol. Each relaxed cell was searched for lower electronic states, with an open shell's net spin held. A strained one starts from the unstrained structure and magnetic order, so another form may come lower under strain. Dipoles come from the stress less the perfect supercell's, averaged over the defect's own symmetry. Charged formation energies have Kumagai and Oba's correction, with r²SCAN's static permittivity and its slope in the strain. Their dipoles take the band edge's own slope, in place of the program's estimated offset. A barrier is a plain difference of energies.", "known_error": "This kind missed its check against measurements. The main methods missed five measured migration volumes, all small, by 93% of their mean size on average. Only one was in a host with a gap, germanium, where r²SCAN has the right sign but over twice the size. No saddle's anisotropy was checked. A migration volume can depend on the supercell's size, mostly in oxides and Ge. In r²SCAN a larger supercell changed 13 of 77 migration volumes by over 10% and 0.5 Å³, with a median of 19% among those. Ten of them were among the 32 in oxides, and two among the five in Ge.", "definitions": "Strain and stress are positive in tension. The conventional cell's a lies along x and its b in the plane of x and y, and tensors are listed as xx, yy, zz, yz, xz and xy. The elastic dipole is minus the formation energy's slope in the strain, with the atoms' chemical potentials fixed. The relaxation volume is that energy's slope in the pressure, where 1 Å³ is 6.24 meV/GPa. It's the crystal's change of volume at a fixed number of sites. An atom's listed neighbours are only its nearest, and may leave out bonds that are over about a tenth longer. A charged defect's values depend on where its electrons go, and have the Fermi level tied to the valence band's top unless they name the conduction band. Where a strain splits either edge, dipoles and slopes take its mean. The barrier is the saddle's energy over the lowest form's, which needn't lie beside it, and leaves out the defect's formation. The migration dipole is the saddle's less the mean over the lowest form's orientations, and a positive migration volume means that pressure raises the barrier. Under biaxial strain the crystal is a film on the named plane with a free face, and under uniaxial stress a bar along the named direction with free sides, both by linear elasticity. Slopes are for the printed orientation under each equivalent plane or direction. The series takes at each sign the one that lowers the energy most, as if the defect could turn, and does so for the form and the saddle separately, so it gives the easiest copy of this hop, which needn't be enough for long-range travel. The barrier's slopes hold only while a strain splits the lowest form's orientations by less than kT.", "notes": ["Another saddle on the path lay within 0.15 eV of this one, and could become the highest under strain.", "This charge needn't be the stable one at a given Fermi level.", "Without strain, one such path runs only within one plane, or any equivalent one, and the search found none as low that spreads further.", "All the methods share a supercell and k-point that needn't have the host's symmetry. Where an unpaired electron has nearly equal orbitals to choose from, that can pick one or turn the dipole.", "In HSE06 a first try at the saddle didn't finish, so its limits on the forces are 2.5 times the usual ones.", "The series has no value for the saddle at any strain, since its run didn't finish."], "host_crystal": {"space_group": "P6_3mc", "a_b_c_Å": {"r²SCAN": [3.184, 3.184, 5.184], "HSE06": [3.185, 3.185, 5.178], "PBEsol": [3.183, 3.183, 5.185]}, "volume_per_atom_Å3": {"r²SCAN": 11.38, "HSE06": 11.37, "PBEsol": 11.37}, "bulk_modulus_GPa": {"r²SCAN": 196, "HSE06": 199, "PBEsol": 189}, "elastic_constants_in_r²SCAN_GPa": {"C11": 362, "C12": 133, "C13": 94, "C33": 400, "C44": 98, "C66": 115}, "band_gap_eV": {"r²SCAN": 2.37, "HSE06": 3.22, "PBEsol": 1.89}, "gap_under_pressure_meV_per_GPa": {"r²SCAN": 35.7, "HSE06": 38.6, "PBEsol": 34.9}}, "lowest_form": {"charge": 2, "net_spin_μB": 2, "structure_in_r²SCAN": {"point_group_within_0.04_Å": "m", "in_words": "One Mo lies between the sites, with 1 N at 2.08 Å, 4 N at 2.27 to 2.29 Å, 3 Ga at 2.29 to 2.44 Å, 1 N at 2.46 Å and 3 Ga at 2.70 to 2.84 Å. One Ga has 1 N at 1.81 Å, 2 N at 2.11 to 2.12 Å and 1 Mo at 2.29 Å, and lies 0.68 Å from a site of Ga, which in the perfect crystal has 4 neighbours at a mean 1.95 Å. The host's other largest moves are Ga by 0.31 Å and Ga by 0.31 Å. The largest moments, in μB, are 1.39 on Mo and 0.13 on N.", "nearest_atoms_Å": ["Ga 0.00 0.91 -0.69", "Mo 0.00 -0.91 0.69", "N 0.00 2.72 -0.84", "N 0.00 0.59 2.13", "N 1.70 -0.34 -0.74", "N -1.70 -0.34 -0.74", "N -1.59 -2.06 1.84", "N 1.59 -2.06 1.85", "Ga -1.83 -2.25 -0.19", "Ga 1.83 -2.25 -0.19", "N 0.00 -2.96 -0.67", "Ga -1.70 -0.22 2.67", "Ga 1.70 -0.21 2.67", "Ga 0.00 -3.06 2.55"]}, "Bader_charges_and_volumes_in_r²SCAN": "Mo +1.19 e and 12.0 Å³; Ga +1.37 e and 10.4 Å³; the perfect host's Ga +1.67 e and 9.2 Å³; the perfect host's N -1.67 e and 13.6 Å³", "elastic_dipole_eV": {"r²SCAN": [29.2, 23.6, 16.9, 0.3, 0.0, 0.0], "HSE06": [28.2, 21.8, 15.4, 0.3, 0.0, 0.0], "PBEsol": [27.8, 22.9, 14.7, 0.4, 0.0, 0.0]}, "relaxation_volume_Å3": {"r²SCAN": 19.0, "HSE06": 17.5, "PBEsol": 18.5}, "relaxation_volume_with_the_Fermi_level_at_the_conduction_band_Å3": {"r²SCAN": 30.4, "HSE06": 29.9, "PBEsol": 29.7}}, "saddle": {"charge": 2, "net_spin_μB": 2, "structure_in_r²SCAN": {"point_group_within_0.04_Å": "1", "in_words": "One Mo has 3 N at 2.00 to 2.04 Å, 1 Ga at 2.41 Å and 1 N at 2.43 Å, and lies 0.32 Å from a site of Ga, which in the perfect crystal has 4 neighbours at a mean 1.95 Å. One Ga lies between the sites, with 4 N at 1.83 to 2.06 Å, 1 Ga at 2.33 Å and 1 Ga at 2.51 Å. One Ga lies between the sites, with 1 N at 1.85 Å, 2 N at 2.16 to 2.17 Å, 1 Ga at 2.33 Å, 1 Mo at 2.41 Å and 2 Ga at 2.51 to 2.62 Å. A site of Ga, which in the perfect crystal has 4 neighbours at a mean 1.95 Å, is empty, with 2 N at 1.91 to 1.95 Å and 2 N at 2.16 to 2.24 Å from its middle. The host's other largest moves are Ga by 0.34 Å and N by 0.30 Å. The largest moments, in μB, are 1.49 on Mo.", "nearest_atoms_Å": ["Ga -0.91 -0.98 -1.02", "Ga 0.34 -0.17 0.78", "Mo 1.22 2.00 0.18", "N -2.46 -1.90 -0.74", "N -0.61 -0.82 2.23", "N 0.89 -1.75 -0.61", "N -0.78 0.94 -0.70", "N 2.73 0.96 -0.63", "N 0.88 3.80 -0.62", "N 0.96 1.93 2.20", "N -0.70 -0.89 -3.07", "Ga -2.48 -1.91 -2.74", "Ga 2.65 -0.85 0.07", "Ga -0.70 1.06 2.84"]}, "Bader_charges_and_volumes_in_r²SCAN": "Mo +1.55 e and 13.7 Å³; Ga +1.56 e and 8.9 Å³; Ga +0.97 e and 10.3 Å³", "elastic_dipole_eV": {"r²SCAN": [32.9, 27.6, 26.9, 2.2, 4.9, 1.3], "HSE06": [32.1, 26.5, 26.0, 2.2, 4.8, 1.2], "PBEsol": [30.7, 26.2, 25.9, 1.7, 4.2, 0.7]}, "relaxation_volume_Å3": {"r²SCAN": 23.8, "HSE06": 22.7, "PBEsol": 23.4}, "relaxation_volume_with_the_Fermi_level_at_the_conduction_band_Å3": {"r²SCAN": 35.2, "HSE06": 35.1, "PBEsol": 34.6}}, "hop": {"largest_moves_between_its_ends": "Ga by (-0.7, 0.0, -0.7) Å and Ga by (-0.2, -0.2, -0.9) Å", "barrier_eV": {"r²SCAN": 1.36, "HSE06": 1.54, "PBEsol": 1.28}, "migration_dipole_eV": {"r²SCAN": [6.5, 1.2, 10.0, 2.2, 4.9, 1.3], "HSE06": [7.1, 1.5, 10.5, 2.2, 4.8, 1.2], "PBEsol": [5.3, 0.9, 11.2, 1.7, 4.2, 0.7]}, "migration_volume_Å3": {"r²SCAN": 4.8, "HSE06": 5.1, "PBEsol": 4.9}, "slopes_of_the_barrier": {"meV_per_%_of_biaxial_strain": {"(0 0 1)": {"r²SCAN": -30, "HSE06": -35, "PBEsol": -8}}, "meV_per_%_of_strain_under_uniaxial_stress": {"[1 0 0]": {"r²SCAN": -45, "HSE06": -49, "PBEsol": -32}, "[1 1 0]": {"r²SCAN": -7, "HSE06": -7, "PBEsol": 4}, "[0 1 0]": {"r²SCAN": 22, "HSE06": 20, "PBEsol": 21}}}, "classical_rates_with_an_assumed_prefactor_of_1e13_per_s": {"at_400_°C": {"log10_of_hops_per_s": {"r²SCAN": 2.8, "HSE06": 1.5, "PBEsol": 3.4}, "factor_at_1_GPa_of_pressure": {"r²SCAN": 0.6, "HSE06": 0.58, "PBEsol": 0.59}, "range_of_the_methods_in_decades": 2.0}, "at_1000_°C": {"log10_of_hops_per_s": {"r²SCAN": 7.6, "HSE06": 6.9, "PBEsol": 7.9}, "factor_at_1_GPa_of_pressure": {"r²SCAN": 0.76, "HSE06": 0.75, "PBEsol": 0.76}, "range_of_the_methods_in_decades": 1.0}}}, "agreement_of_the_methods": "Each of the defect's volumes and slopes has 3 methods. Of the 8 that aren't close to zero, they agree on every sign, and their range is a median 7% of the largest size.", "series_in_r²SCAN": {"hydrostatic_pressure": {"volume_change_%": [-1.5, 0.0, 1.5], "pressure_GPa": [3.05, 0.0, -2.84], "lowest_form": {"mean_distance_from_Mo_to_its_5_nearest_N_Å": [2.234, 2.243, 2.253]}, "saddle": {"mean_distance_from_Mo_to_its_3_nearest_N_Å": [null, 2.015, null]}, "barrier_eV": [null, 1.363, null]}, "biaxial_strain_on_(0 0 1)": {"strain_%": [-2.0, -1.0, 0.0, 1.0, 2.0], "stress_GPa": [-9.67, -4.67, 0.0, 4.32, 8.31], "volume_change_per_unit_strain": 1.53, "lowest_form": {"mean_distance_from_Mo_to_its_5_nearest_N_Å": [2.223, 2.233, 2.243, 2.254, 2.266]}, "saddle": {"mean_distance_from_Mo_to_its_3_nearest_N_Å": [null, null, 2.015, null, null]}, "barrier_eV": [null, null, 1.363, null, null]}, "uniaxial_stress_along_[1 0 0]_unless_another_is_named": {"strain_%": [-1.0, 0.0, 1.0], "stress_GPa": [-3.1, 0.0, 2.98], "volume_change_per_unit_strain": 0.52, "lowest_form": {"direction": ["[1 1 0]", null, "[1 0 0]"], "mean_distance_from_Mo_to_its_5_nearest_N_Å": [2.242, 2.243, 2.251]}, "saddle": {"mean_distance_from_Mo_to_its_3_nearest_N_Å": [null, 2.015, null]}, "barrier_eV": [null, 1.363, null]}}, "run_times": ["r²SCAN relaxation and search for lower states of the perfect supercell, in the DFT code (156 atoms): 181 s on 8 vCPUs (AMD EPYC).", "r²SCAN relaxation and search for lower states, in the DFT code (157 atoms): 450 s on 8 vCPUs (AMD EPYC).", "r²SCAN relaxations and searches for lower states under strain of the perfect supercell, in the DFT code, 5 runs (156 atoms): 207 to 513 s each on 8 vCPUs (AMD EPYC).", "r²SCAN relaxations and searches for lower states under strain, in the DFT code (157 atoms): 3,238 s on 8 vCPUs (Intel Xeon).", "r²SCAN saddle search and search for lower states, in the DFT code (157 atoms): 11,170 s on 8 vCPUs (Intel Xeon).", "HSE06 relaxation and search for lower states of the perfect supercell, in the DFT code (156 atoms): 30 s on one H200.", "HSE06 relaxation and search for lower states, in the DFT code (157 atoms): 1,403 s on 16 vCPUs (Intel Xeon).", "HSE06 saddle search and search for lower states, in the DFT code (157 atoms): 655 s on one H100.", "PBEsol relaxation and search for lower states of the perfect supercell, in the DFT code (156 atoms): 77 s on 8 vCPUs (AMD EPYC).", "PBEsol relaxation and search for lower states, in the DFT code (157 atoms): 325 s on 8 vCPUs (Intel Xeon).", "PBEsol saddle search and search for lower states, in the DFT code (157 atoms): 1,500 s on 8 vCPUs (Intel Xeon)."]}